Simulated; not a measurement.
{"formula": "Te2Se", "space_group": "P-3m1", "property": "Bader charges", "method": {"name": "r²SCAN+rVV10, with Bader's analysis of the density", "program": "our DFT code", "known_error": "In our tests on over 100 crystals, our DFT code's and VASP's mean charges of an element differed by 0.01 e in the median, and by about 0.3 e at most, in perchlorates, where our DFT code's match a calculation with all the electrons."}, "notes": ["A Bader charge is not an oxidation state: in a salt it's usually smaller, and in an alloy it also counts how the atoms share the space.", "Our own script averages the atoms' charges, and gives any maximum of the density on a bond between two like atoms of a non-metal or metalloid to those atoms.", "Electrons between the atoms, as in an electride, count as an atom's unless the density has a maximum there.", "The values leave out spin–orbit coupling."], "values": {"mean_charges_e": {"Te": 0.23, "Se": -0.45}, "mean_basin_volumes_Å3": {"Te": 28.9, "Se": 27.1}}, "structure": {"cell": {"a": 4.173, "c": 5.632}, "sites": [["Te", "2d", "1/3", "2/3", 0.3346], ["Se", "1a", 0, 0, 0]], "relaxed_in": "r²SCAN+rVV10", "starting_structure": "a calculated one from the Alexandria database"}, "ground_state": {"method": "r²SCAN+rVV10", "program": "our DFT code", "energy_above_hull_meV_per_atom": 83, "magnetic_order": "none"}, "notes_on_the_results": {"notes": ["The remaining notes are on the crystal's structure and ground state.", "The crystal lies 83 meV per atom above another structure of this formula, one from our own calculations in space group C2, whose strongest bonds, judged by their lengths, form chains."]}, "run_times": {"this_property": ["Our DFT code, r²SCAN+rVV10 single point with Bader charges (3 atoms, 2,916 k-points): 12 s on 4 vCPUs (AMD EPYC)."]}}